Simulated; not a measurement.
{"formula": "Eu3TaAs3O", "space_group": "Pnma", "property": "optical response and colour of a metal", "method": {"name": "r²SCAN+rVV10", "program": "dft", "known_error": "In our tests on 21 metals, its reflectance near 633 nm missed the measured one by 4 percentage points in the median, but by 19 to 28 in copper, TiN and AuAl₂, and in an earlier test by 38 in VN."}, "notes": ["The spectrum is that of independent particles, without local fields or spin–orbit coupling. The free electrons' damping isn't calculated, but taken as 0.1 eV. The transitions between bands are smeared by 0.1 eV, and their lifetimes, which would smooth peaks and dips, are left out.", "A reflectance is a flat surface's at normal incidence, and the colour is that of its mirror reflection in daylight. They and ε are means over polarisations. The film is free-standing and has that mean ε, and the sunlight is AM1.5G. The sphere is far smaller than the wavelength, and a value for a range is a mean over photon energy.", "These are the figures of the magnetic order that is given, and can change much with that order. The plasma energy and colour can be far off if the moments are false. r²SCAN+rVV10 misplaces the f levels of Eu, so the transitions from or to them are unreliable.", "The remaining notes are on the crystal's structure and ground state.", "r²SCAN can make the volume of a compound of divalent Eu 5% too small."], "caution": "Some of these results are doubtful; see the notes after them.", "structure": {"cell": {"a": 6.182, "b": 10.509, "c": 12.526}, "sites": [["Eu", "4c", 0.2343, 0.25, 0.128], ["Eu", "8d", 0.25, 0.5408, 0.3739], ["Ta", "4c", 0.1608, 0.25, 0.5532], ["As", "4c", 0.2373, 0.25, 0.3626], ["As", "8d", 0.2409, 0.5399, 0.1259], ["O", "4c", 0.3552, 0.25, 0.9414]], "relaxed_in": "r²SCAN+rVV10", "starting_structure": "a measured one from the Crystallography Open Database"}, "values": {"unscreened_plasma_energy_of_free_electrons_eV": null, "polarisation_of_plasmon_and_onset": "none, as they are those of the mean ε", "lowest_plasmon_eV": null, "interband_onset_eV": null, "reflectance_percent": {"450 nm": 31, "550 nm": 30, "633 nm": 29, "650 nm": 29}, "permittivity_at_633_nm": {"ε1": 8.6, "ε2": 5.8}, "interband_ε2": {"0.5 eV": 18, "0.75 eV": 12, "1 eV": 7.5, "1.25 eV": 4.5, "1.5 eV": 4.7, "2 eV": 5.9, "3 eV": 7.7, "5 eV": 5.6}, "colour_CIELAB": {"L*": 62, "a*": 0, "b*": -2, "C*": 2}, "sunlight_absorbed_by_an_opaque_piece_percent": 70, "daylight_through_a_10_nm_film_percent": 50, "width_of_hyperbolic_range_eV": 0.0, "absorption_of_a_small_sphere_in_water_um2_per_um3": {"400 to 700 nm": 10, "700 to 1350 nm": 5.5}, "mean_interband_ε2_from_800_to_2500_nm": 8.5}, "ground_state": {"method": "r²SCAN+rVV10", "program": "dft", "energy_above_hull_meV_per_atom": 0, "magnetic_order": "ferromagnetic"}, "notes_on_the_results": {"notes": ["In this method it is a semimetal, whose few free carriers depend on how the Fermi level is smeared. Their plasma energy comes out about 0.3 eV (0.4 along a, 0.3 along b and 0.3 along c), which is too rough to count as a value, and the plasmon gets none either.", "Up to 8 eV, the mean ε₂ of the transitions between bands has a local peak of 8.3 at 3.4 eV. It is already over 1 at 0.3 eV, the lowest energy that is looked at, so no onset is given.", "At 633 nm, by axis, ε is 6.1 + 3.7i along a, 10 + 6.0i along b and 9.6 + 7.7i along c. Depending on the polarisation, it reflects 22% along a, 32% along b and 34% along c, a contrast of 11 points by the unrounded values.", "Between 0.5 and 5 eV, a small sphere of it in water absorbs with its most prominent peak at 1.04 eV, where its cross-section for each volume is 6.6 μm² per μm³ and ε is 4.1 + 7.4i for the polarisation that absorbs most. By 5 eV that cross-section has risen further, to 46. The sphere's plasmon needs ε₁ near −3.5 and a small ε₂.", "From 7.11 eV to 7.63 eV, ε₁ is negative for one polarisation and positive for another, and that is the widest of several such stretches. But to count as hyperbolic it has to be larger in size than ε₂ in both, and no such range is 0.05 eV wide. Within that stretch it comes nearest at 7.48 eV, where ε is 0.84 + 6.8i along a, 0.05 + 4.8i along b and −0.57 + 4.6i along c.", "The remaining notes are on the crystal's structure and ground state.", "Its volume ends 5% smaller than in the measured structure from which it began, which is beyond the usual error.", "r²SCAN puts europium's filled 4f states too high, which often closes a gap, and then makes its magnetic order unreliable. In that functional the crystal's electrons nearly fill whole bands, so the real one may well be a semiconductor.", "Spin–orbit coupling takes the ground state's density of states at the Fermi level from 0.14 to 0.39 per eV per atom.", "r²SCAN+rVV10 can choose the wrong magnetic order in a metal."]}, "run_times": {"this_property": ["r²SCAN+rVV10 single point with independent-particle optics (32 atoms, 108 k-points, 659 bands, k·p interpolation between the k-points, spin-polarised): 20 min on 16 vCPUs (Intel Xeon)."]}}